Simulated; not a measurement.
{"material": "amorphous Si₆₉Ge₃₁ oxide", "nominal_atomic_percent": {"Ge": 10.33, "O": 66.67, "Si": 23.0}, "how_its_cells_were_made": "The learned potential PET-MAD-S 1.6 cooled 6 melts of about 100 atoms (starting temperature 4000 to 4500 K) at 88 to 99 K/ps, with its pressure corrected to DFT's, to 45% of their starting temperature, and then to 300 K in a few ps. VASP, in r²SCAN+rVV10 without spin, then relaxed each glass's atoms and volume at 0 K. Springs kept the hot anions from pairing. So fast a quench leaves more disorder than a real glass has, and the composition may really crystallise or unmix.", "cell": "Number 6 of 6. One cell's values scatter about the glass's.", "atoms_in_the_cell": {"Ge": 10, "O": 66, "Si": 23}, "structure": {"method": "A learned potential's quench, last relaxed in r²SCAN+rVV10 by our DFT code.", "cubic_cell_side_angstrom": 11.278, "positions_angstrom": {"Ge": [[4.25, 3.1, 4.34], [6.93, 10.82, 2.38], [8.4, 4.28, 3.41], [8.26, 0.68, 11.15], [6.59, 4.46, 5.78], [10.78, 4.08, 2.46], [10.12, 8.59, 10.37], [6.29, 4.77, 1.18], [8.67, 6.0, 10.92], [11.04, 0.4, 6.15]], "O": [[6.01, 7.05, 8.01], [9.55, 2.94, 3.07], [3.88, 11.13, 1.44], [1.6, 7.0, 3.55], [1.13, 4.46, 3.04], [2.49, 5.65, 7.9], [0.73, 0.98, 0.36], [4.6, 9.25, 8.0], [3.35, 2.02, 10.61], [4.67, 7.22, 3.19], [8.28, 10.43, 3.39], [1.48, 1.22, 8.91], [8.01, 4.9, 0.81], [1.75, 5.55, 10.36], [3.87, 4.78, 4.0], [1.49, 9.88, 1.34], [0.88, 3.63, 7.63], [11.13, 6.1, 7.96], [5.39, 3.49, 0.43], [7.83, 1.33, 9.59], [3.14, 2.26, 5.39], [3.73, 8.5, 0.94], [7.26, 0.9, 1.31], [10.91, 2.7, 9.75], [9.65, 5.42, 2.86], [5.49, 6.32, 0.9], [5.61, 11.23, 3.42], [8.9, 7.7, 0.06], [9.67, 8.26, 8.71], [4.09, 11.05, 6.08], [10.68, 10.17, 10.88], [5.9, 5.98, 5.22], [10.55, 9.3, 4.17], [3.85, 7.14, 9.54], [6.38, 9.55, 1.28], [3.01, 6.0, 1.59], [4.3, 2.17, 2.85], [0.45, 6.21, 1.29], [10.7, 10.07, 6.7], [4.03, 4.48, 9.71], [1.13, 5.61, 5.75], [9.56, 1.61, 0.43], [3.42, 6.94, 5.45], [6.58, 4.52, 7.51], [10.63, 1.56, 7.35], [8.52, 6.2, 7.55], [5.72, 3.04, 5.28], [10.52, 10.93, 2.12], [10.28, 5.48, 10.49], [5.54, 2.37, 9.3], [0.38, 7.76, 10.49], [1.49, 0.36, 6.02], [3.79, 0.46, 8.51], [6.69, 4.32, 2.86], [6.01, 8.54, 10.14], [10.22, 0.59, 4.62], [8.21, 4.36, 5.15], [5.81, 11.15, 10.37], [0.01, 3.5, 0.89], [6.16, 0.17, 7.78], [2.97, 0.13, 3.84], [7.36, 5.7, 9.8], [8.15, 10.2, 10.77], [2.77, 10.59, 10.52], [1.19, 8.31, 5.75], [9.99, 7.65, 6.14]], "Si": [[0.23, 10.78, 0.87], [6.3, 0.96, 9.21], [2.8, 0.75, 9.73], [1.83, 6.96, 5.15], [3.0, 9.96, 0.74], [6.55, 9.8, 10.96], [4.67, 10.8, 7.56], [1.05, 5.2, 7.31], [10.98, 2.21, 0.0], [4.19, 0.54, 2.86], [5.08, 8.0, 8.92], [9.88, 10.65, 3.57], [4.5, 6.23, 4.47], [4.56, 3.1, 10.35], [3.05, 5.73, 9.4], [9.86, 7.06, 7.63], [2.91, 0.64, 5.37], [7.1, 5.88, 8.22], [0.37, 2.29, 8.39], [4.23, 7.08, 1.63], [1.6, 5.89, 2.38], [10.94, 8.84, 5.66], [0.4, 6.21, 10.94]]}}, "density": {"method": "The volume that VASP's r²SCAN+rVV10 gave after the learned potential's quench.", "known_error": "It was 4% from the measured density (root mean square) in 45 oxide glasses and dense films.", "g_per_cm3": 2.81}, "thermal_conductivity": {"method": "Calculated by the harmonic theory of Allen and Feldman, in r²SCAN+rVV10 without spin, by our plane-wave PAW DFT code. That relaxed the cell's atoms again at its volume, to 0.003 eV/Å, and found its force constants by perturbation theory, at 500 eV and Γ. They were interpolated to 4×4×4 wavevectors, with the long-ranged forces of the Born charges. A mode's diffusivity sums its couplings to the others by the heat flux, and we gave that sum's delta function a Gaussian's standard deviation of 1.5 meV, which is four spacings of the lower half of the modes. The modes have Bose–Einstein statistics, and the structure is frozen at every temperature. Anharmonicity, the long free paths of sound waves, any electrons' heat and a film's interfaces are left out.", "known_error": "It usually reads low, and it failed its check on films. For about 55 bulk oxide glasses at room temperature, it gave a median 0.8 of the measured value, and 0.65 to 1.1 for eight in ten. About a quarter of those were measured as diffusivities, which we multiplied by our own heat capacities. For 19 oxide and nitride films the median was 0.8 too, but that range was 0.5 to 1.6, and it predicted the changes between one laboratory's films no better than assuming none. In–Zn and In–Ga–Zn oxides read 0.45 to 0.75, and no oxide of Hf or Zr could be checked. Other temperatures are nearly unchecked, and the cold values can be much lower still, as Si₃N₄'s was at 100 K.", "at_300_k_w_per_m_k": 0.761, "along_x_y_and_z_at_300_k_w_per_m_k": [0.748, 0.797, 0.738], "by_temperature_w_per_m_k": {"100 K": 0.411, "150 K": 0.551, "200 K": 0.644, "250 K": 0.711, "300 K": 0.761, "400 K": 0.831, "500 K": 0.875, "600 K": 0.904}}, "dielectric_response": {"method": "Perturbation theory in r²SCAN+rVV10 by our DFT code, on a shifted 2×2×2 mesh, with the ions' part from the harmonic modes at Γ. One soft mode can dominate that part in a cell.", "known_error": "These weren't themselves checked against measurements. In 356 oxide cells both constants were a median 2% above those of a method in VASP, whose static constant erred by about 25% against measured oxides. That one was 1.6 to 1.8 times too high for five of nine films with much La or Zr, and only 0.4 to 0.6 of the four highest measured constants, those of Nb₂O₅, SrTa₂O₆, LaLuO₃ and a bismuth borate.", "electronic_dielectric_constant": 2.35, "static_dielectric_constant": 4.44, "mean_born_charges_e": {"Ge": 3.11, "O": -1.61, "Si": 3.27}}, "run_times": ["r²SCAN+rVV10 relaxation, perturbation theory with a field and Allen–Feldman sums in our DFT code (99 atoms): 511 s on 16 vCPUs (AMD EPYC)."]}